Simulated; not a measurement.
{"formula": "C28H18N6O10Zn2", "space_group": "P-1", "property": "orbital make-up of the electronic states", "method": {"name": "r²SCAN+rVV10, with Löwdin's projections of the states", "program": "our DFT code", "known_error": "In our tests on 61 crystals, our DFT code and VASP agreed within 0.05 eV on a centre and 1 point on a share nine times in ten, but another choice of orbitals often changes a share by 10 to 60% of itself, and typically moves a centre by 0.1 eV, or by 0.3 for an early metal's d and 0.7 for a metal's p."}, "notes": ["Our DFT code projects the states on free atoms' orbitals, made orthogonal by Löwdin's method, and our own script averages over energy, so counts and shares are approximate.", "A shell's centre is the mean energy of the middle 80% of its filled states, over all its element's atoms, and its marks are the means around their 10% and 90% points. Its count includes its share of the bonds, so a formally empty shell has one too.", "In our tests against measurement (in arXiv:1505.05245 and arXiv:2007.11150), r²SCAN put the d states of Zn and Cd 1.6 to 3.2 eV too high.", "Energies are from the valence-band top, and states are counted down to −12 eV, or −17 for Zn 3d. A shell may have gaps between its marks, so its centre is a mean and needn't be a level. Weight in a distant band can pull a mark far out, and the centre too.", "The shares of the highest filled and the lowest empty state are means over any states that are degenerate with them. Those within 0.3 eV can differ, since a flatter band nearby can outweigh that state.", "The rest of the states lies in shells that aren't named, such as most elements' outer s, or in no orbital, as between the atoms. Most metals' empty p shells aren't projected on, so their neighbours' counts and shares take in part of that weight.", "The remaining notes are on the crystal's structure and ground state.", "The gap in r²SCAN+rVV10 is typically 20 to 30% too narrow, by our tests."], "caution": "Some of these results are doubtful; see the notes after them.", "structure": {"cell": {"a": 7.357, "b": 9.666, "c": 10.228, "alpha": 93.74, "beta": 110.16, "gamma": 109.75}, "sites": [["Zn", "2i", 0.2459, 0.0434, 0.4441], ["C", "2i", 0.0186, 0.3659, 0.4578], ["C", "2i", 0.021, 0.2312, 0.7841], ["C", "2i", 0.041, 0.8412, 0.0344], ["C", "2i", 0.058, 0.2297, 0.4172], ["C", "2i", 0.162, 0.6397, 0.5213], ["C", "2i", 0.1766, 0.5051, 0.4784], ["C", "2i", 0.2172, 0.4205, 0.0108], ["C", "2i", 0.2394, 0.5446, 0.9484], ["C", "2i", 0.3269, 0.4314, 0.1549], ["C", "2i", 0.338, 0.7867, 0.5428], ["C", "2i", 0.3787, 0.6856, 0.0327], ["C", "2i", 0.4602, 0.5733, 0.2367], ["C", "2i", 0.4726, 0.0524, 0.9526], ["C", "2i", 0.4885, 0.7008, 0.1779], ["O", "2i", 0.046, 0.1952, 0.2955], ["O", "2i", 0.1236, 0.1648, 0.5196], ["O", "2i", 0.3173, 0.9077, 0.5745], ["O", "2i", 0.3937, 0.8008, 0.9642], ["O", "2i", 0.5021, 0.2202, 0.4723], ["N", "2i", 0.0747, 0.2775, 0.9245], ["N", "2i", 0.1197, 0.9068, 0.2571], ["N", "2i", 0.16, 0.9538, 0.1426], ["H", "2i", 0.0328, 0.8371, 0.9266], ["H", "2i", 0.0903, 0.2947, 0.7188], ["H", "2i", 0.1492, 0.5364, 0.837], ["H", "2i", 0.3152, 0.5103, 0.4604], ["H", "2i", 0.308, 0.3324, 0.2011], ["H", "2i", 0.3078, 0.037, 0.9224], ["H", "2i", 0.4036, 0.1909, 0.7548], ["H", "2i", 0.4525, 0.4125, 0.6507], ["H", "2i", 0.4991, 0.9677, 0.1435]], "relaxed_in": "r²SCAN+rVV10", "starting_structure": "a measured one from the Crystallography Open Database"}, "values": {"filled_shells": {"Zn 3d": {"electrons_per_atom": 9.9, "centre_eV": -4.97, "lower_mark_eV": -6.5, "upper_mark_eV": -3.2}, "C 2p": {"electrons_per_atom": 2.6, "centre_eV": -5.3, "lower_mark_eV": -9.9, "upper_mark_eV": -1.2}, "O 2p": {"electrons_per_atom": 4.7, "centre_eV": -3.82, "lower_mark_eV": -7.9, "upper_mark_eV": -1.0}, "N 2p": {"electrons_per_atom": 3.4, "centre_eV": -5.38, "lower_mark_eV": -11.1, "upper_mark_eV": -1.7}, "H 1s": {"electrons_per_atom": 0.7, "centre_eV": -6.24, "lower_mark_eV": -10.3, "upper_mark_eV": -3.0}}, "shares_within_0.3_eV_of_the_valence_band_top_percent": {"C 2p": 68, "O 2p": 27, "H 1s": 3, "N 2p": 1, "the rest": 1}, "shares_within_0.3_eV_of_the_conduction_band_bottom_percent": {"C 2p": 72, "O 2p": 22, "N 2p": 1, "the rest": 5}, "shares_of_the_highest_filled_state_percent": {"C 2p": 71, "O 2p": 25, "H 1s": 2, "N 2p": 1, "the rest": 1}, "shares_of_the_lowest_empty_state_percent": {"C 2p": 72, "O 2p": 21, "N 2p": 1, "the rest": 5}}, "ground_state": {"method": "r²SCAN+rVV10", "program": "our DFT code", "energy_above_hull_meV_per_atom": 250, "magnetic_order": "none"}, "notes_on_the_results": {"notes": ["What a shell has below the lowest energy that is counted, as in the 2s bands of N, O and F, is left out, so its count can be short. That limit may run through a band here, so the marks and centres of N 2p and H 1s may depend on it."]}, "run_times": {"this_property": ["Our DFT code, r²SCAN+rVV10 single point with density of states (64 atoms, 36 k-points, 378-point k-mesh for the density of states): 3.5 min on 16 vCPUs (AMD EPYC)."]}}